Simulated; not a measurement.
{"formula": "RbTlAu2Se2", "space_group": "Amm2", "property": "refractive index and optical absorption", "method": {"name": "r²SCAN+rVV10 by independent particles, moved to HSE06's gap, without excitons, local fields, phonons or spin–orbit coupling", "program": "dft", "known_error": "In our tests on 54 crystals with direct gaps over 1.2 eV, it missed the refractive index measured below the gap by 3% on average, while Abbe numbers were about a quarter too high, and absorption near the edge was often only half the measured."}, "notes": ["If p, d or f levels of Tl and Au form a band edge, spin–orbit coupling mixes them, which can brighten a weak or forbidden transition, though not one that parity forbids, and can shrink the spread between polarisations.", "The onsets share the error of HSE06's gap. In our tests on 56 compounds of Tl, Pb or Bi, HSE06 without spin–orbit coupling missed the measured gap by 0.5 eV on average, and was usually too wide.", "Coordinates of k are in the reciprocal axes of the conventional cell.", "The remaining notes are on the crystal's structure and ground state.", "The gap in r²SCAN+rVV10 is typically 20 to 30% too narrow, by our tests.", "With spin–orbit coupling a gap in r²SCAN+rVV10 is usually too narrow, so it needn't be nearer the real one than the gap without."], "caution": "Some of these results are doubtful; see the notes after them.", "values": {"refractive_index_at_long_wavelengths": 2.63, "electronic_permittivity": 6.9, "refractive_index_at_589_nm": 2.94, "refractive_index_at_589_nm_by_polarisation": {"along a": 3.11, "along b": 2.76, "along c": 2.96}, "birefringence_at_long_wavelengths": 0.313, "birefringence_at_589_nm": 0.353, "abbe_number": null, "onset_of_direct_absorption_at_1_per_μm_eV": 1.87, "onset_above_band_gap_eV": 0.18, "onset_of_direct_absorption_at_10_per_μm_eV": 2.96, "direct_absorption_at_589_nm_per_μm": 1.7, "efficiency_of_an_ideal_solar_cell_0.5_μm_thick_by_direct_absorption_percent": 22.8}, "structure": {"cell": {"a": 6.565, "b": 6.586, "c": 8.248}, "sites": [["Rb", "2a", 0, 0, 0], ["Tl", "2b", 0.5, 0, 0.293], ["Au", "4c", 0.2552, 0, 0.6193], ["Se", "2a", 0, 0, 0.4049], ["Se", "2b", 0.5, 0, 0.8423]], "relaxed_in": "r²SCAN+rVV10", "starting_structure": "a calculated one from the Open Quantum Materials Database"}, "ground_state": {"method": "r²SCAN+rVV10", "program": "dft", "energy_above_hull_meV_per_atom": 22, "magnetic_order": "none"}, "notes_on_the_results": {"notes": ["Every transition is moved up by 0.39 eV, which makes the least direct gap 1.70 eV, as in HSE06. That is also its band gap.", "The transition across r²SCAN+rVV10's least direct gap, at the zone-boundary point k = (0, 0.5, 0.5), is weak: its Kane energy 2|p|²/m is 0.21 eV, as a mean over polarisations (0.00 along a, 0.44 along b and 0.20 along c). The first transition at that point whose mean Kane energy is 1 eV or more lies 1.28 eV higher.", "Some polarisation reaches 1 per μm at 1.73 eV, and at 2.40 eV all of them do, a spread of 0.66 eV. By axis, it is first reached at 2.40 eV along a, 1.73 eV along b and 2.20 eV along c.", "Up to 9 eV, the mean ε₂, smoothed by 0.1 eV, has peaks of 14 at 3.9 eV and 8.1 at 5.3 eV.", "Light of 589 nm lies above the direct gap, so the index there is the real part of a complex one, which we haven't tested and which can change fast with the wavelength. The mean index rises by 0.2365 from 656 to 486 nm, for an Abbe number of 8.2, which doesn't count, since the crystal absorbs at or near those wavelengths.", "Sunlight (AM1.5G) offers 22.6 mA/cm² above the band gap of 1.70 eV, of which a film 500 nm thick on a mirror, with no reflection at its front, absorbs 17.8. With only the radiative loss of a perfect absorber with that gap, a film's efficiency would be 22.8%.", "Spin–orbit coupling, which is left out, narrows the least direct gap by 0.19 eV, and may move the onsets by as much. The absorption at 589 nm could then be much stronger."]}, "run_times": {"this_property": ["HSE06 single point with band energies (6 atoms, 108 k-points, bands at 1 k-point): 21 s on 16 vCPUs (Intel Xeon).", "r²SCAN+rVV10 single point with independent-particle optics (6 atoms, 108 k-points, 78 bands, k·p interpolation between the k-points): 73 s on 4 vCPUs (Intel Xeon).", "r²SCAN+rVV10 single point with independent-particle optics (6 atoms, 108 k-points, 1 k-point for the optics, 11 empty bands): 35 s on 4 vCPUs (Intel Xeon).", "Together these used 13 vCPU-minutes."]}}